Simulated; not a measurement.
{"property": "core-level binding energies and their shifts (XPS)", "surface": "α-cristobalite SiO₂(101) with 4.9 F per nm²", "species": "Zr(NMe2)4 (tetrakis(dimethylamido)zirconium), after a reaction on the surface. It is split into C6H18FN3Zr (with F from the slab, bonded to the surface's O and Si) and C2H6N (bonded to the surface's Si). Within the adsorbate 1 Zr–N bond opened. Within the slab 1 Si–F bond opened.", "structure_from": "r²SCAN+rVV10 in our DFT code relaxed it, after a search with a learned potential. That search was for the whole adsorbate and met this product on the way, so other products may lie lower, and the barrier to it wasn't calculated. In that functional it lies at -1.33 eV from the clean slab and the free adsorbate.", "series": ["Core levels of the products of the adsorption of compounds of Zr on α-cristobalite SiO₂(101) with 4.9 F per nm², changing the ligands", "Core levels of the products of the adsorption of Zr(NMe2)4 on fluorinated crystalline oxides, changing the oxide", "Core levels of the products of the adsorption of Zr(NMe2)4 on α-cristobalite SiO₂(101), changing how the surface is ended"], "slab": "The slab was cut from the bulk crystal, with two sheets of tetrahedra. Its lowest layers are held at the bulk's places, and their cut bonds are capped with H. Its top was annealed with the learned potential PET-MAD-S 1.6, and r²SCAN+rVV10 then chose among several forms. Here its cell has 56 O, 32 Si, 32 H, 8 F, Zr, 8 C and 4 N in all, on 1.63 nm², which makes 0.61 of the added species per nm².", "definition": "A binding energy is the energy that takes one electron out of that atom's core shell, with the other electrons relaxed and the nuclei held, as in the main line of an X-ray photoelectron spectrum (XPS). It counts from the clean face's vacuum level, with the substrate's own lines held where they are on the clean face, as spectra are aligned in practice. A measured spectrum counts from the sample's Fermi level, and so lies several eV lower, so it's the distances between the lines here, the substrate's included, that compare with one. A shift is this line less the other, so that a positive one is a higher binding energy. Its initial-state part is the change in the depth of the shell's Kohn–Sham level without a hole, and its final-state part is the rest, which is negative where the hole is better screened. Satellites, multiplets and vibrations are left out.", "method": "Plane-wave PAW DFT in VASP 6.6.1, in r²SCAN, HSE06 and PBEsol, all on that one structure, with a cutoff of 450 eV, real-space projectors, Gaussian smearing of 0.05 eV, the Γ point, and the Coulomb kernel cut off across the vacuum. The PAW files are O, Si_GW, H, F, Zr_sv, C and N_GW. Each energy is the difference of two self-consistent total energies, with and without the hole (ΔSCF). The hole is spherical and has no spin, and the rest of the core is frozen. The runs have no spin. The electron leaves the slab. Our own classical correction turns the thin slab, with a hole in every cell, into a thick solid with one hole. It treats the hole as a charge in a layered dielectric (after Komsa and Pasquarello, Phys. Rev. Lett. 110, 095505, 2013), whose permittivity is the slab's own answer to a field in r²SCAN. With a hole the bands' fillings are held, with few or no empty bands, so VASP's warnings of too few bands and of their order are expected. The energy is minimised until a step gains under 3 meV, or for at most 16 steps (twice, if those still gain over 30), in PBEsol from the ground state's orbitals, and then in each other functional from the last one's. That aims at the state which grows out of the ground state, though where the hole pulls an empty level down, electrons can drift into it. Charges are Bader's, from critic2, and count the hole's own. They're only a rough guide to a shift, since a hole makes its atom's basin swell, and the border between two atoms of one element moves easily. So a species' gain of Bader electrons overstates what the hole draws from the slab, most of all where its atom is bonded to the surface. A bond here is a distance within about 0.4 Å of the sum of two covalent radii.", "scale": "The calculation gives only differences, so each functional is made to match one measured line of each element, which no shift depends on: Zr 3d5/2 at 178.8 eV from the Fermi level in zirconium (as given by the X-Ray Data Booklet), with HSE06 made to match r²SCAN on ZrCl4 gas instead; N 1s at 405.52 eV in NH3 gas (as given by Jana and Herbert, 2023); C 1s at 290.84 eV in CH4 gas (as given by Wang and Chong, 2025); Si 2p3/2 at 107.1 eV in SiH4 gas (our estimate from the 107.3 eV that Ozaki et al., 2016 give for Si 2p, which we take for the doublet's centre); O 1s at 539.9 eV in H2O gas (as given by Ozaki et al., 2016); F 1s at 694.31 eV in HF gas (as given by Beach, 1985). ", "known_errors": "Our lab check was on OH, water and small molecules on oxides, half of them on TiO₂. r²SCAN missed 14 measured shifts between two lines of one element in one sample by 0.30 eV on average, or 11% of their mean size (HSE06 by 0.31 eV and PBEsol by 0.29 eV), and by 1.1 at most, and had the right sign in 14 of the 14 of 0.2 eV or more. It missed 4 distances between lines of unlike elements by 0.34 eV on average, or 0.16% (HSE06 by 0.26 eV and PBEsol by 0.53 eV), and by 0.5 at most. That met our own marks. It had no case like this one, with such a species on this sort of substrate, so these values' errors may be larger. A transition metal's own line in a compound is less sure: r²SCAN missed 6 measured shifts of Ti, Cr, Fe and Co between gases by 0.45 eV on average, or 18% (HSE06 by 0.30 eV). The scale of Zr is set in a metallic crystal, and carries over to other materials less well. On such scales r²SCAN's binding energies of gases were off from measurements by -0.1 to +0.1 eV for Sn, -1.2 to -0.3 eV for Ti, -1.1 to -0.3 eV for Cr, +0.3 to +0.4 eV for Fe and +0.2 to +0.9 eV for Co (at most 0.3%), and no other element was tested. A distance between such a line and another element's has that error too, and shifts between like compounds should be surer. On the molecules by which we chose the PAW files, r²SCAN's shifts differed on average from those of all-electron PySCF, whose whole core relaxes, by 0.05 eV for Zr (2%; 4 molecules; 0.05 eV in the final-state part alone), 0.04 eV for N (1%; 8 molecules; 0.02 eV in the final-state part alone), 0.05 eV for C (1%; 10 molecules; 0.03 eV in the final-state part alone), 0.18 eV for Si (7%; 6 molecules; 0.11 eV in the final-state part alone), 0.03 eV for O (2%; 8 molecules; 0.05 eV in the final-state part alone) and 0.03 eV for F (3%; 8 molecules; 0.01 eV in the final-state part alone). In tests on a few insulators and semiconductors, a line moved by 0.03 eV on average and 0.16 at most with the holes twice as far apart, at the same coverage (21 holes, in PBEsol); by 0.03 eV on average and 0.10 at most with a thicker slab (9 holes, in PBEsol); by 0.01 eV on average and 0.08 at most with a finer k-mesh (15 holes, in PBEsol); by 0.03 eV on average and 0.13 at most with a cutoff of 600 eV and exact projectors (9 holes, in r²SCAN). Between our thin slabs of one compound, the distance of the substrate's own lines from each other varies by up to about 0.4 eV (0.7 in SrTiO₃). No shift of a surface species from a free molecule was checked against measurements, and such a one also has the error of the face's vacuum level. The lines are for this coverage, and include the field of the species in the other cells. In three PBEsol tests outside metals, a quarter of the coverage moved a line by 0.14 to 0.37 eV, or 14 to 27% of the species' change to the vacuum level. A line also depends on its structure: bonds 0.02 Å shorter moved one molecule's Hf 4f by 0.22 eV.", "substrate": {"about": "Its own lines are of a hole on one atom near the clean slab's middle, which is only 4 Å under its outermost atoms, moved by their initial-state shifts to the mean of that element's atoms there.", "binding_energy_eV": {"Si 2p3/2": {"r²SCAN": 109.78, "HSE06": 109.84, "PBEsol": 109.51}, "O 1s": {"r²SCAN": 538.98, "HSE06": 538.97, "PBEsol": 538.93}}, "electronic_permittivity_in_the_slab's_middle_in_r²SCAN": 2.2, "change_of_the_vacuum_level_from_the_clean_face's_in_r²SCAN_eV": -1.5}, "lines": [{"line": "Zr 3d5/2", "atom": "Zr1", "which_is": "Zr in C6H18N3Zr, bonded to 3 N, and to F and O of the surface", "atoms_like_it_with_itself": 1, "bond_lengths_ang": {"N": [2.01, 2.05, 2.23], "surface F": [1.94], "surface O": [2.59]}, "height_over_the_clean_face's_outermost_heavy_atom_ang": 1.2, "binding_energy_eV": {"r²SCAN": 187.51, "HSE06": 187.55, "PBEsol": 187.14}, "shifts": [{"from": "free Zr(NMe2)4's Zr bonded to 4 N", "eV": {"r²SCAN": 2.29, "HSE06": 2.33, "PBEsol": 2.21}, "initial-state_part_in_r²SCAN_eV": 2.68, "final-state_part_in_r²SCAN_eV": -0.39}], "in_r²SCAN": {"bader_charge_without_and_with_the_hole_e": [2.43, 2.38], "species'_gain_of_bader_electrons_with_the_hole": 0.22, "correction_for_the_hole's_images_already_included_eV": 2.27}}, {"line": "N 1s", "atom": "N2", "which_is": "N in C2H6N, bonded to 2 C, and to Si of the surface", "atoms_like_it_with_itself": 1, "bond_lengths_ang": {"C": [1.46, 1.46], "surface Si": [1.71]}, "height_over_the_clean_face's_outermost_heavy_atom_ang": -0.1, "binding_energy_eV": {"r²SCAN": 405.16, "HSE06": 405.23, "PBEsol": 405.22}, "shifts": [{"from": "free Zr(NMe2)4's N bonded to 2 C and Zr", "eV": {"r²SCAN": 2.32, "HSE06": 2.36, "PBEsol": 2.21}, "initial-state_part_in_r²SCAN_eV": 2.5, "final-state_part_in_r²SCAN_eV": -0.18}], "in_r²SCAN": {"bader_charge_without_and_with_the_hole_e": [-1.58, -1.35], "species'_gain_of_bader_electrons_with_the_hole": 0.17, "correction_for_the_hole's_images_already_included_eV": 2.11}}, {"line": "C 1s", "atom": "C3", "which_is": "C in C6H18N3Zr, bonded to 3 H and N", "atoms_like_it_with_itself": 6, "bond_lengths_ang": {"H": [1.08, 1.1, 1.1], "N": [1.47]}, "height_over_the_clean_face's_outermost_heavy_atom_ang": 1.6, "binding_energy_eV": {"r²SCAN": 292.04, "HSE06": 292.09, "PBEsol": 291.95}, "shifts": [{"from": "free Zr(NMe2)4's C bonded to 3 H and N (the mean of 8 such atoms, at 290.89 eV in r²SCAN, which lie from 290.81 to 290.98)", "eV": {"r²SCAN": 1.15, "HSE06": 1.18, "PBEsol": 1.08}, "initial-state_part_in_r²SCAN_eV": 1.74, "final-state_part_in_r²SCAN_eV": -0.59}], "in_r²SCAN": {"bader_charge_without_and_with_the_hole_e": [0.3, -0.77], "species'_gain_of_bader_electrons_with_the_hole": 0.12, "range_of_the_like_atoms'_initial-state_shifts_from_this_one_eV": [-0.28, 0.38], "correction_for_the_hole's_images_already_included_eV": 2.22}}, {"line": "N 1s", "atom": "N4", "which_is": "N in C6H18N3Zr, bonded to 2 C and Zr, and to Si of the surface", "atoms_like_it_with_itself": 1, "bond_lengths_ang": {"C": [1.47, 1.47], "Zr": [2.23], "surface Si": [1.92]}, "height_over_the_clean_face's_outermost_heavy_atom_ang": 0.5, "binding_energy_eV": {"r²SCAN": 405.15, "HSE06": 405.28, "PBEsol": 405.25}, "shifts": [{"from": "free Zr(NMe2)4's N bonded to 2 C and Zr", "eV": {"r²SCAN": 2.3, "HSE06": 2.4, "PBEsol": 2.24}, "initial-state_part_in_r²SCAN_eV": 2.69, "final-state_part_in_r²SCAN_eV": -0.39}], "in_r²SCAN": {"bader_charge_without_and_with_the_hole_e": [-1.42, -1.28], "species'_gain_of_bader_electrons_with_the_hole": 0.18, "correction_for_the_hole's_images_already_included_eV": 2.18}}, {"line": "N 1s", "atom": "N5", "which_is": "N in C6H18N3Zr, bonded to 2 C and Zr", "atoms_like_it_with_itself": 2, "bond_lengths_ang": {"C": [1.44, 1.45], "Zr": [2.01]}, "height_over_the_clean_face's_outermost_heavy_atom_ang": 2.1, "binding_energy_eV": {"r²SCAN": 404.14, "HSE06": 404.2, "PBEsol": 404.27}, "shifts": [{"from": "free Zr(NMe2)4's N bonded to 2 C and Zr", "eV": {"r²SCAN": 1.3, "HSE06": 1.32, "PBEsol": 1.25}, "initial-state_part_in_r²SCAN_eV": 1.87, "final-state_part_in_r²SCAN_eV": -0.57}], "in_r²SCAN": {"bader_charge_without_and_with_the_hole_e": [-1.29, -1.21], "species'_gain_of_bader_electrons_with_the_hole": 0.12, "range_of_the_like_atoms'_initial-state_shifts_from_this_one_eV": [0.0, 0.21], "correction_for_the_hole's_images_already_included_eV": 2.28}}, {"line": "C 1s", "atom": "C6", "which_is": "C in C2H6N, bonded to 3 H and N", "atoms_like_it_with_itself": 2, "bond_lengths_ang": {"H": [1.09, 1.09, 1.1], "N": [1.46]}, "height_over_the_clean_face's_outermost_heavy_atom_ang": 0.6, "binding_energy_eV": {"r²SCAN": 291.8, "HSE06": 291.84, "PBEsol": 291.7}, "shifts": [{"from": "free Zr(NMe2)4's C bonded to 3 H and N (the mean of 8 such atoms, at 290.89 eV in r²SCAN, which lie from 290.81 to 290.98)", "eV": {"r²SCAN": 0.91, "HSE06": 0.92, "PBEsol": 0.84}, "initial-state_part_in_r²SCAN_eV": 1.52, "final-state_part_in_r²SCAN_eV": -0.61}], "in_r²SCAN": {"bader_charge_without_and_with_the_hole_e": [0.34, -0.78], "species'_gain_of_bader_electrons_with_the_hole": 0.1, "range_of_the_like_atoms'_initial-state_shifts_from_this_one_eV": [0.0, 0.27], "correction_for_the_hole's_images_already_included_eV": 2.15}}, {"line": "Si 2p3/2", "atom": "Si7", "which_is": "surface Si bonded to 3 O, and to N of the species", "atoms_like_it_with_itself": 1, "bond_lengths_ang": {"O": [1.61, 1.62, 1.62], "species N": [1.71]}, "height_over_the_clean_face's_outermost_heavy_atom_ang": -1.8, "binding_energy_eV": {"r²SCAN": 109.12, "HSE06": 109.19, "PBEsol": 108.86}, "shifts": [{"from": "the substrate's own line", "eV": {"r²SCAN": -0.66, "HSE06": -0.66, "PBEsol": -0.64}, "initial-state_part_in_r²SCAN_eV": -0.35, "final-state_part_in_r²SCAN_eV": -0.31}], "in_r²SCAN": {"bader_charge_without_and_with_the_hole_e": [3.19, 3.38], "correction_for_the_hole's_images_already_included_eV": 2.04}}, {"line": "O 1s", "atom": "O8", "which_is": "surface O bonded to 2 Si, and to Zr of the species", "atoms_like_it_with_itself": 1, "bond_lengths_ang": {"Si": [1.64, 1.71], "species Zr": [2.59]}, "height_over_the_clean_face's_outermost_heavy_atom_ang": -1.3, "binding_energy_eV": {"r²SCAN": 538.76, "HSE06": 538.77, "PBEsol": 538.7}, "shifts": [{"from": "the substrate's own line", "eV": {"r²SCAN": -0.22, "HSE06": -0.2, "PBEsol": -0.23}, "initial-state_part_in_r²SCAN_eV": 0.12, "final-state_part_in_r²SCAN_eV": -0.34}], "in_r²SCAN": {"bader_charge_without_and_with_the_hole_e": [-1.61, -0.92], "correction_for_the_hole's_images_already_included_eV": 2.06}}, {"line": "F 1s", "atom": "F9", "which_is": "surface F bonded to Zr of the species", "atoms_like_it_with_itself": 1, "bond_lengths_ang": {"species Zr": [1.94]}, "height_over_the_clean_face's_outermost_heavy_atom_ang": 0.4, "binding_energy_eV": {"r²SCAN": 690.68, "HSE06": 690.63, "PBEsol": 690.62}, "in_r²SCAN": {"bader_charge_without_and_with_the_hole_e": [-0.72, 0.0], "correction_for_the_hole's_images_already_included_eV": 2.18}}, {"line": "Si 2p3/2", "atom": "Si10", "which_is": "surface Si bonded to F and 3 O, and to N of the species", "atoms_like_it_with_itself": 1, "bond_lengths_ang": {"F": [1.63], "O": [1.65, 1.71, 1.71], "species N": [1.92]}, "height_over_the_clean_face's_outermost_heavy_atom_ang": -1.2, "binding_energy_eV": {"r²SCAN": 109.48, "HSE06": 109.56, "PBEsol": 109.16}, "shifts": [{"from": "the substrate's own line", "eV": {"r²SCAN": -0.3, "HSE06": -0.28, "PBEsol": -0.35}, "initial-state_part_in_r²SCAN_eV": 0.08, "final-state_part_in_r²SCAN_eV": -0.38}], "in_r²SCAN": {"bader_charge_without_and_with_the_hole_e": [3.23, 3.38], "correction_for_the_hole's_images_already_included_eV": 2.07}}], "agreement_of_the_functionals": {"shifts_whose_sign_they_agree_on": 9, "shifts_whose_sign_they_disagree_on": 0, "their_mean_span": "0.09 eV, or 7% of the shifts' mean size"}, "clean_face's_top_atoms'_binding_energies_in_r²SCAN_eV": ["F bonded to Si, 0.0 Å deep: 693.33", "Si bonded to F and 3 O, 1.4 Å deep: 110.02", "O bonded to 2 Si, 1.4 Å deep: 539.25", "Si bonded to 4 O, 2.4 Å deep: 109.81", "F bonded to Si, 0.5 Å deep: 693.37", "Si bonded to F and 3 O, 1.9 Å deep: 110.06", "O bonded to 2 Si, 2.5 Å deep: 539.20", "Si bonded to 4 O, 2.9 Å deep: 109.77"], "structure": {"about": "In Å, with z along the outward normal. The atoms with lines are numbered, and the rest of the species and the slab's nearest atoms follow.", "cell_ang": [[12.857, 0.0, 0.0], [-2.052, 12.692, 0.0], [0.0, 0.0, 24.0]], "atoms": ["Zr1 0.00 0.00 0.00", "N2 -0.21 3.12 -1.32", "C3 -2.68 -1.52 0.31", "N4 -1.95 -0.79 -0.74", "N5 0.61 -1.70 0.89", "C6 1.05 3.48 -0.66", "Si7 -0.14 2.93 -3.02", "O8 -0.29 -0.58 -2.50", "F9 1.65 0.54 -0.86", "Si10 -1.63 -1.63 -2.44", "C 1.04 1.36 2.35", "N -0.25 1.08 1.72", "C -1.34 1.51 2.56", "H 1.15 2.43 2.58", "H 1.15 0.81 3.29", "H 1.87 1.08 1.70", "H -1.32 0.99 3.53", "H -2.31 1.31 2.09", "H -1.29 2.58 2.78", "C -1.33 3.82 -0.68", "H 1.26 4.55 -0.74", "H 0.99 3.22 0.40", "H 1.87 2.91 -1.09", "H -2.29 3.48 -1.07", "H -1.27 4.91 -0.79", "H -1.31 3.59 0.39", "C 0.45 -2.21 2.23", "C 1.28 -2.64 0.01", "H -0.06 -1.48 2.86", "H 1.42 -2.45 2.68", "H -0.14 -3.14 2.24", "H 1.41 -2.21 -0.99", "H 2.28 -2.89 0.39", "H 0.71 -3.56 -0.10", "C -2.49 0.57 -0.83", "H -2.68 -0.95 1.24", "H -3.73 -1.67 0.01", "H -2.22 -2.49 0.48", "H -2.13 1.22 -0.01", "H -2.21 1.04 -1.77", "H -3.57 0.57 -0.74", "O 0.81 1.67 -3.36", "O 0.45 4.17 -3.88", "O -1.64 2.61 -3.54", "F -1.59 -3.03 -1.60", "Si 0.70 0.08 -3.62", "O -3.01 -0.97 -3.04", "O -1.24 -2.48 -3.88", "F -5.56 1.04 -1.29", "F 3.78 4.19 -1.26", "F 1.94 -5.40 -1.31", "O -4.11 2.68 -2.64", "F 4.04 0.34 -1.74", "O 2.18 -0.56 -3.47", "F -5.39 -2.80 -1.74", "O 0.13 -0.14 -5.12", "Si -3.07 3.34 -3.70", "O 0.85 -3.87 -3.11", "O -2.86 4.92 -3.42", "O 2.51 5.62 -3.05", "Si -5.34 1.63 -2.74", "O 3.42 -3.76 -2.61", "Si -0.40 -3.80 -4.15", "F -3.68 6.57 -1.63", "Si -4.13 -0.83 -4.17"]}, "run_times": ["the ground state of a slab in VASP, in PBEsol and then r²SCAN and then HSE06, with its answer to a field (141 atoms): 2,203 s on 16 vCPUs (Intel Xeon).", "a core hole of a slab in VASP, in PBEsol and then r²SCAN and then HSE06, 10 runs (141 atoms): 788 to 1,457 s each on 16 vCPUs (AMD EPYC, Intel Xeon)."]}